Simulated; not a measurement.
{"film": "amorphous In–Zn oxide (In:Zn = 2:1)", "defect": "a proton", "series": "Protons in whole cells of amorphous In–Ga–Zn oxides, from film to film", "method": "Plane-wave PAW DFT in our DFT code, at the one k-point (¼, ¼, ¼) and at the film's own fixed lattice. r²SCAN found the structures, with the middle of a smooth cutoff at 330 eV in the searches and then at 540 eV. HSE06, DD-PBE0 and HISS are single points at those structures, at 510 eV. DD-PBE0 has 1/ε∞ = 0.246 of exact exchange, by the film's calculated ε∞, and HISS is a double range-separated hybrid. An even number of electrons was relaxed without spin, and then tested for a lower magnetic state in r²SCAN, but not in the hybrids. \"HSE06, relaxed\" has each structure converged again in HSE06. The search alone was at the k-point (½, ½, ½). A site is named by the metals about its O in the perfect film. The proton was relaxed from three starts on every O, and from more on the lower ones, with no anneal of the film. The hydride was relaxed in holes throughout the cell, and again about the lowest. A minimum or a hop wasn't kept if its atoms that move over 0.5 Å are 20 or more, and form a chain across the cell, and so join their own images. A glass can relax for good when it's disturbed. So at low or limiting minima the defect was undone and the film relaxed, and any gain of over 0.05 eV was added back there, and at each minimum that is nearer to that film than to the first. That test can miss a gain, so a low site may still owe some of its depth to one. It can also find a gain that a form hadn't taken, which puts that form too high. At −1, H was also searched throughout the cell as a hydroxyl beside two electrons that metals trap, mostly by drawing two metals together as the O between them made way. That search was at (¼, ¼, ¼), and passed over any form whose undoing left the glass itself lower. Each such form has its own correction for images. It had no hops, so how fast it arises is unknown. The table's energies are r²SCAN single points at 540 eV on the search's structures. An O's lowest minimum may also be one that the search for hops came upon, and the low sites were searched hardest. The cell's lowest were relaxed again at 540 eV. A linear fit of ours, of the hybrids' energies to interatomic distances, then picked any further minima of charge +1 that a hybrid might put under the lowest, and up to three of those were converged too. One was passed over if it lay in another relaxed film, or if its own or a neighbour's undoing showed a gain in r²SCAN, or by that fit one of over half its depth in a hybrid. No value is the fit's. A formation energy has the Fermi level at the same method's conduction edge, with the atoms at rest, counts O from ½O₂ and H from ½H₂, and has Kumagai and Oba's correction for a charge's images, as the mean over the cell's converged structures at that charge. The level is the Fermi level at which the lowest forms that were found at the two charges tie, wherever they lie in the cell. It's counted from that edge, so one in the gap is negative. Lengths, charges and harmonic wavenumbers are r²SCAN's. In, Ga and Zn count as bonded to O within 2.65, 2.35 and 2.5 Å, and to H within 2.45, 2.2 and 2.25. A bond to O is broken or made if it passes that by 0.15 Å on both sides.", "film's_making": "The film is modelled by 8 cubic, periodic and stoichiometric cells of 168 atoms, with no surface and no hydrogen of their own. A learned potential cooled each from a melt, at 30 K/ps from 1,900 to 700 K, at no pressure. Most compositions were cooled more slowly, but those like this one then tend to crystallise. r²SCAN relaxed the cells to zero pressure, though a cube keeps a shear stress of about 1 GPa, and aged them: it put a vacancy (neutral, and +2) or a proton at each O, or a hydride beside each metal atom, relaxed, undid that and relaxed again, and kept any form that was over 0.04 eV lower with no O–O or metal–metal bond. A wider search can still find lower ones. A sputtered or ALD film isn't made so, and its structure may differ.", "known_errors": "In six cells of different compositions, r²SCAN's search for the proton went on with more starts at every O and about 70% more hops, which lowered the lowest site in one, by 0.06 eV. An anneal by a learned potential, of 32 ps at up to 900 K, then led to a deeper site in two, by 0.12 and 0.18 eV (9 and 15% of the long-range barrier), or in all six, by up to 0.5, if changes that span the cell count. None of those cells was of lowered density. Some of a site's depth in a hybrid may be a gain of the film's that r²SCAN lacks. The remaining tests were of defects at single sites in such films. Forms in five compositions were relaxed again in cells eight times as large, in r²SCAN at the lower cutoff and with no new search. Some bare vacancies then gave their electrons to the band, and fell by 0.4 to 1.5 eV (30% of r²SCAN's gap or more), so the small cell can hold forms that a film wouldn't. They were all three neutral ones whose filled level lay within 0.3 eV of the conduction edge, three of 13 from there to 0.7, and seven of nine at +1 within 0.6, but none of 13 deeper forms. With electrons kept at the defect, 39 levels moved by 0.05 eV (root mean square; 4% of that gap), and 81 formation energies by 0.06, but 20 others, in which more than five atoms move over 0.5 Å, by 0.18 (15%). At the same structures, 16 r²SCAN levels differed in VASP by 0.04 eV, and 40 formation energies by 0.07 (root mean squares; 3 and 5% of the gap). From each method's conduction edge, 29 levels lay on average 0.57 eV higher in r²SCAN than in the RPA with G₀W₀'s edge, and 0.40 higher in HSE06 (19 and 14% of G₀W₀'s gap). DD-PBE0's and HISS's differed from the RPA's by 2 and 5% of it (root mean squares), though their gaps are 17% wider. Those tests were made before the hydroxyl was searched at −1. With about twice the starts its energy stayed within 0.05 eV at 17 of 24 sites, fell at six, by up to 0.3 eV (about 25% of r²SCAN's gap), and rose at one, by 0.4. A site then also starts from the whole cell's other minima, which lowered about one in eight, by a median of 0.3 eV and up to 1.2. Others may be missed by as much. In cells eight times as large, 20 forms with two electrons trapped beside one H were relaxed again too. Five of the nine whose filled level lay over r²SCAN's conduction edge or within 0.3 eV of it gave them to the band, but none of 11 deeper ones. With their electrons kept, their levels moved by 0.05 eV (root mean square; 3% of r²SCAN's gap). With the hydroxyl, 13 r²SCAN levels differed in VASP by 0.02 eV (2% of the gap), and 11 lay on average 0.57 eV over the RPA's, HSE06's 0.36 over, DD-PBE0's 0.04 under and HISS's 0.06 over (19, 12, 1 and 2% of G₀W₀'s gap). The correction for images puts its whole charge at the H, which by a model of two point charges lowers its level by about 0.02 eV.", "lab_check": "We found no measured thermodynamic level or formation energy of this defect in an amorphous film, so those and their trends with composition are unchecked. r²SCAN and HSE06 make H a shallow donor in crystalline ZnO, In₂O₃ and β-Ga₂O₃, as H or muonium is observed to be, while DD-PBE0 and HISS put its (+1/−1) level 0.3 eV under β-Ga₂O₃'s conduction edge. In dense amorphous InGaZnO₄ each method makes the lowest H⁺ stabler than the lowest H⁻ up to the conduction edge, in all eight cells, and in HSE06 no neutral atom was stable at any of 58 sites, as measured carriers and muons imply. A hydroxyl beside two trapped electrons, which was searched after that check, is stabler than the cell's lowest H⁺ at the edge in one of them in DD-PBE0 and HISS, and in none in r²SCAN or HSE06. With no bar set, H⁻'s filled level there (at the 50 or so sites where it stood out from the valence band) was on average 27% shallower in HSE06 than a measured state that grows with H but may be OH's, and 3 to 6% deeper in HISS and DD-PBE0. Five of hydrogen's harmonic wavenumbers in crystalline ZnO and In₂O₃ were 5.3% from measured ones in r²SCAN (root mean square, with the stretches' anharmonicity taken out), which just misses our bar of 5%. HSE06's gap of amorphous InGaZnO₄ is 21% under measured ones, and DD-PBE0's and HISS's are 8 to 9% over.", "cell": {"name": "cell 6", "atoms": "In48 Zn24 O96", "side_Å": 13.01, "film's_density_g/cm³": 6.48, "defects_per_cm³": "5e+20"}, "table_in_r²SCAN": {"columns": "the O and its metals; and at its lowest minimum, H's distances to that O and to the next in Å, the furthest move of an atom of the film in Å, and the energy. Energies are in eV, over the table's lowest.", "rows": ["72 In3Zn 0.997 1.70 0.7 0.67", "73 In3 0.974 2.18 0.3 0.19", "74 In3 0.983 1.96 0.4 0.17", "75 In3Zn 0.987 1.97 1.1 1.01", "76 In4 0.984 1.93 0.7 0.92", "77 InZn2 1.019 1.63 0.9 0.23", "78 In2Zn2 0.977 2.43 1.6 0.42", "79 In4 1.002 1.73 0.3 1.27", "80 In4 0.978 2.16 0.5 0.72", "81 In4 0.979 2.21 0.4 0.89", "82 In4 0.978 2.21 0.5 0.89", "83 In3Zn 0.976 2.12 0.8 1.04", "84 In2Zn 1.052 1.42 0.8 0.60", "85 In2Zn 0.983 1.99 0.6 0.12", "86 In3Zn 0.994 1.71 0.4 0.99", "87 Zn4 1.037 1.46 1.0 0.31", "88 In2Zn2 0.976 2.21 0.7 0.47", "89 In3Zn 0.971 2.46 1.3 0.72", "90 In4 1.027 1.54 0.5 1.24", "91 In2Zn2 0.983 1.88 0.8 0.21", "92 In3 1.002 1.68 0.3 0.64", "93 In3Zn 0.980 2.15 0.4 0.71", "94 In2Zn 0.972 2.34 0.4 0.52", "95 In3 0.978 1.94 0.5 0.54", "96 In2Zn2 1.001 1.64 0.7 0.29", "97 InZn3 0.971 2.36 1.1 0.44", "98 In3Zn 0.978 1.97 2.5 0.00", "99 In4 0.989 1.83 0.7 1.18", "100 In2Zn2 0.970 2.33 0.3 0.39", "101 In3Zn 0.989 1.64 0.8 1.38", "102 InZn3 0.997 1.67 1.1 0.77", "103 In3Zn 0.995 1.74 0.9 0.44", "104 In2Zn2 0.973 1.95 0.5 0.69", "105 In2Zn 0.971 2.43 0.3 0.45", "106 InZn3 1.001 1.65 0.7 0.52", "108 In3Zn 0.998 1.76 0.4 0.92", "109 In4 1.062 1.38 1.5 0.91", "110 In2Zn2 0.971 2.26 0.5 0.39", "111 In4 0.978 2.01 0.6 1.08", "112 In3 0.974 1.96 0.5 0.83", "113 InZn3 0.970 2.28 0.8 0.34", "114 In4 0.996 1.75 0.5 0.59", "115 In3Zn 0.981 2.04 1.4 0.81", "116 In3Zn 0.988 1.92 1.3 0.54", "117 In3Zn 0.969 2.25 0.9 0.69", "118 In3Zn 1.035 1.56 0.8 0.88", "119 In3Zn 1.023 1.61 1.3 0.42", "120 In2Zn2 0.970 2.65 0.9 1.11", "121 In2Zn 1.004 1.55 0.7 0.16", "123 In4 0.974 2.31 0.4 1.02", "124 In2Zn 0.990 1.77 1.1 0.15", "125 In4 0.978 1.91 0.3 0.87", "126 In2Zn2 0.998 1.70 0.7 0.43", "127 In4 1.008 1.68 0.7 0.90", "128 In3Zn 1.035 1.46 0.8 0.61", "129 In2Zn2 0.967 2.31 1.0 0.64", "130 In2Zn 1.028 1.48 0.7 0.18", "131 In2Zn2 1.012 1.63 0.8 0.27", "132 In3Zn 0.972 2.72 0.5 1.19", "133 In2Zn 0.989 1.90 0.6 0.48", "134 In3Zn 0.971 2.48 1.1 0.25", "135 In3Zn 1.019 1.51 0.5 0.89", "136 In4 1.005 1.58 0.5 0.35", "137 In4 0.975 2.24 0.3 0.72", "138 In3 1.011 1.73 0.6 0.37", "139 In3Zn 0.983 1.90 0.6 0.32", "140 In3Zn 0.986 1.79 0.5 0.34", "141 InZn3 0.979 1.86 1.3 0.39", "142 In3Zn2 0.977 2.11 1.2 1.16", "143 In3Zn 0.983 1.94 0.5 0.70", "144 In3Zn 0.971 2.02 0.5 0.54", "145 In4 0.987 1.85 0.6 0.71", "146 In3Zn 0.980 1.90 0.6 0.50", "147 In2Zn2 0.990 1.92 1.3 1.01", "148 In4 1.018 1.61 0.9 0.74", "149 In3Zn 1.004 1.61 0.6 0.96", "150 In3Zn 0.993 1.75 0.9 1.13", "151 In2Zn2 1.022 1.52 2.5 0.18", "152 In3Zn 1.009 1.73 0.7 0.77", "153 In3Zn 0.992 1.88 0.8 1.11", "154 In3 1.089 1.38 0.5 0.47", "155 In2Zn2 0.985 1.88 0.8 0.82", "156 InZn3 1.013 1.61 0.9 0.23", "157 In3Zn 1.022 1.56 1.6 0.38", "158 In3 0.971 2.43 0.6 0.41", "159 In3Zn 1.033 1.54 1.4 0.40", "160 In3Zn 0.983 2.00 0.5 1.19", "161 In3Zn 0.982 1.83 0.4 1.34", "162 In4 0.979 2.04 0.4 1.27", "163 In3 0.972 2.35 0.2 0.87", "164 In2Zn 0.982 2.05 0.4 0.10", "165 In3Zn 1.009 1.60 0.4 0.33", "166 In4 0.977 2.04 1.1 0.40", "167 In3Zn 1.029 1.48 0.7 0.19"], "mean_eV": 0.64, "standard_deviation_eV": 0.34, "mean_by_metals_eV": {"In2Zn": "0.31 at 9 sites", "InZn3": "0.45 at 6 sites", "In3": "0.50 at 9 sites", "In2Zn2": "0.52 at 14 sites", "In3Zn": "0.73 at 35 sites", "In4": "0.88 at 19 sites"}}, "O_on_which_no_minimum_was_kept": {"In2Zn": 1}, "cell's_gap_eV": {"r²SCAN": 0.78, "HSE06": 1.84, "DD-PBE0": 2.48, "HISS": 2.74, "HSE06, relaxed": 1.9}, "lowest_at_charge_+1": [{"site": "O 98 (In3Zn)", "its_metals_in_the_perfect_film_(and_how_many_O_each_has)": "Zn at 1.94 Å (5 O), In at 2.12 Å (5 O), In at 2.16 Å (6 O), In at 2.21 Å (5 O)", "hydrogen_is": "a hydroxyl", "hydrogen": [{"nearest_O_Å": 0.978, "next_O_Å": 1.97, "between_those_O_Å": 2.91, "nearest_O's_metals": "Zn at 2.00 Å (5 O), In at 2.19 Å (6 O), In at 2.31 Å (5 O)", "Bader_charge_e": 0.6}], "H's_wavenumbers_cm⁻¹": [3478, 978, 756], "film's_change": {"furthest_move": "Zn by 2.53 Å", "move_over_0.5_Å": "2 Zn and 2 In", "bonds_broken": "1 In–O and 5 Zn–O", "bonds_made": "3 In–O and 3 Zn–O"}, "atoms_within_3.5_Å_xyz": "H 0.00 0.00 0.00; O 0.64 0.57 -0.48; O -1.70 -0.77 0.61; Zn -0.50 1.94 -1.38; Zn -2.17 1.23 0.88; O 0.75 -1.62 1.97; In 2.18 -0.54 -1.57; O -1.46 0.09 -2.47; In -0.49 -2.79 0.66; O -0.83 1.76 2.22; In -0.31 -0.12 2.93; In 2.11 2.06 0.50; O 1.81 1.02 2.24; In -2.66 -1.20 -1.35; O 0.92 -2.02 -2.36; O -1.95 2.75 -0.23", "formation_energy_eV": {"r²SCAN": -1.53}, "notes": ["Here or in a minimum beside it the film itself has relaxed for good, for which 0.14 eV, from the search, was added to every method's energy."]}, {"site": "O 164 (In2Zn)", "its_metals_in_the_perfect_film_(and_how_many_O_each_has)": "Zn at 1.94 Å (4 O), In at 2.07 Å (6 O), In at 2.08 Å (5 O)", "hydrogen_is": "a hydroxyl", "hydrogen": [{"nearest_O_Å": 0.982, "next_O_Å": 2.05, "between_those_O_Å": 3.0, "nearest_O's_metals": "Zn at 2.09 Å (4 O), In at 2.23 Å (6 O), In at 2.31 Å (6 O)", "Bader_charge_e": 0.6}], "H's_wavenumbers_cm⁻¹": [3440, 1037, 870], "film's_change": {"furthest_move": "O by 0.37 Å", "bonds_made": "1 In–O"}, "atoms_within_3.5_Å_xyz": "H 0.00 0.00 0.00; O -0.17 0.41 0.88; O 0.90 -0.64 -1.72; O -2.26 -0.42 -1.03; In 1.72 1.59 1.05; Zn 0.56 -0.86 2.37; O 0.96 2.29 -0.94; In -2.40 0.95 0.64; O 1.14 -2.22 1.11; In 2.27 -1.63 -0.57; In -0.93 -1.50 -2.45; O 3.13 0.08 0.30; Zn -2.64 -2.00 0.11; In 1.13 1.06 -2.93; O -1.05 -2.98 -1.03; O 2.16 0.25 2.74", "formation_energy_eV": {"r²SCAN": -1.44, "HSE06": -1.26, "DD-PBE0": -0.97, "HISS": -0.87, "HSE06, relaxed": -1.22}}, {"site": "O 85 (In2Zn)", "its_metals_in_the_perfect_film_(and_how_many_O_each_has)": "Zn at 1.89 Å (4 O), In at 2.16 Å (6 O), In at 2.21 Å (6 O)", "hydrogen_is": "a hydroxyl", "hydrogen": [{"nearest_O_Å": 0.983, "next_O_Å": 1.98, "between_those_O_Å": 2.96, "nearest_O's_metals": "Zn at 1.99 Å (4 O), In at 2.32 Å (6 O), In at 2.43 Å (6 O)", "Bader_charge_e": 0.59}], "H's_wavenumbers_cm⁻¹": [3389, 1049, 881], "film's_change": {"furthest_move": "O by 0.56 Å", "move_over_0.5_Å": "1 O", "bonds_broken": "1 Zn–O"}, "atoms_within_3.5_Å_xyz": "H 0.00 0.00 0.00; O -0.10 0.16 0.96; O 0.23 -0.15 -1.96; Zn -0.77 -1.56 1.71; O -1.16 -2.29 -0.10; Zn 0.39 -1.99 -1.60; In 1.96 0.87 1.73; In -0.65 2.51 1.21; In -1.06 1.43 -2.24; Zn 1.90 -2.17 0.71; O 2.97 -0.39 0.36; O 1.44 2.63 0.44; O -1.88 2.50 -0.55; In -2.92 -1.54 -0.92; O -2.82 0.21 -2.03; O 0.41 1.86 2.93", "formation_energy_eV": {"r²SCAN": -1.41, "HSE06": -1.29, "HISS": -0.96, "HSE06, relaxed": -1.27}}, {"site": "O 121 (In2Zn)", "its_metals_in_the_perfect_film_(and_how_many_O_each_has)": "In at 2.02 Å (5 O), In at 2.03 Å (5 O), Zn at 2.34 Å (5 O)", "hydrogen_is": "a hydroxyl", "hydrogen": [{"nearest_O_Å": 1.004, "next_O_Å": 1.55, "between_those_O_Å": 2.54, "nearest_O's_metals": "In at 2.08 Å (5 O), In at 2.08 Å (5 O)", "Bader_charge_e": 0.61}], "H's_wavenumbers_cm⁻¹": [2879, 1297, 861], "film's_change": {"furthest_move": "O by 0.68 Å", "move_over_0.5_Å": "1 O", "bonds_broken": "1 Zn–O"}, "atoms_within_3.5_Å_xyz": "H 0.00 0.00 0.00; O 0.41 -0.36 0.84; O -0.79 0.21 -1.32; Zn -1.32 1.87 -0.19; Zn -1.78 -1.34 -0.81; In 1.07 -2.23 0.20; O 0.29 2.44 0.77; In 0.43 1.01 2.40; Zn 0.72 -0.59 -2.60; Zn 1.61 2.39 -0.73; O -2.40 -1.62 1.04; O 2.18 0.96 -1.98; O 1.93 -1.78 -1.66; O -0.68 -3.10 -0.51; O 2.99 -1.41 0.90", "formation_energy_eV": {"r²SCAN": -1.37, "HSE06": -1.3, "DD-PBE0": -1.01, "HISS": -1.02, "HSE06, relaxed": -1.27}}], "lowest_H⁻_at_charge_−1,_from_173_starts": [{"hydrogen_is": "H on metal", "hydrogen": [{"nearest_O_Å": 2.508, "its_metals": "Zn at 1.73 Å (3 O), In at 2.10 Å (6 O), In at 2.25 Å (4 O)", "Bader_charge_e": -0.49}], "H's_wavenumbers_cm⁻¹": [1242, 972, 777], "film's_change": {"furthest_move": "Zn by 0.89 Å", "move_over_0.5_Å": "1 Zn", "bonds_broken": "1 Zn–O"}, "formation_energy_eV": {"r²SCAN": 1.24, "HSE06": 1.17, "DD-PBE0": 0.87, "HISS": 0.82, "HSE06, relaxed": 1.13}}, {"hydrogen_is": "H on metal", "hydrogen": [{"nearest_O_Å": 2.556, "its_metals": "Zn at 1.67 Å (4 O), In at 1.96 Å (5 O)", "Bader_charge_e": -0.45}], "H's_wavenumbers_cm⁻¹": [1413, 1151, 543], "film's_change": {"furthest_move": "O by 0.38 Å"}, "atoms_within_3.5_Å_xyz": "H 0.00 0.00 0.00; Zn -0.46 1.31 -0.93; In 1.17 -1.10 -1.13; O -1.98 1.51 0.57; O 0.81 -2.35 0.61; O 0.11 0.03 -2.58; In -1.76 -0.04 2.08; O 1.22 2.49 -0.64; O 0.18 0.02 2.91; O -2.31 -1.65 0.92; O 2.91 -0.04 -0.92; In -1.16 -3.02 -0.04; O -0.30 -2.66 -1.91; Zn -1.39 -1.37 -2.89; In 1.24 -1.84 2.69; O -2.96 -0.73 -1.71", "formation_energy_eV": {"r²SCAN": 1.39, "HSE06": 1.34, "DD-PBE0": 1.04, "HISS": 0.98, "HSE06, relaxed": 1.29}}], "level_(+1/−1)_with_H⁻_alone_at_−1,_from_the_conduction_edge_eV": {"r²SCAN": 1.39, "HSE06": 1.24, "DD-PBE0": 0.94, "HISS": 0.92, "HSE06, relaxed": 1.2}, "methods_agree_on_its_sign": true, "lowest_hydroxyls_beside_two_trapped_electrons_at_charge_−1,_from_405_starts": [{"hydrogen_is": "a hydroxyl", "hydrogen": [{"nearest_O_Å": 1.002, "next_O_Å": 1.57, "between_those_O_Å": 2.55, "nearest_O's_metals": "In at 2.07 Å (5 O), In at 2.09 Å (5 O)", "Bader_charge_e": 0.61}], "trapped_electrons": {"of_the_highest_filled_level": "In with 4 O has 17% (and gains 0.52 e), In with 4 O has 16% (and gains 0.51 e)", "closest_of_those_metals": "In–In at 2.87 Å, against 3.54 in the perfect film"}, "H's_wavenumbers_cm⁻¹": [2920, 1292, 860], "film's_change": {"furthest_move": "O by 2.00 Å", "move_over_0.5_Å": "2 O, 1 Zn and 1 In", "bonds_broken": "2 In–O and 3 Zn–O", "bonds_made": "1 In–O and 1 Zn–O"}, "atoms_within_3.5_Å_xyz": "H 0.00 0.00 0.00; O 0.34 -0.42 0.84; O -0.74 0.27 -1.35; Zn -1.32 1.90 -0.23; Zn -1.71 -1.31 -0.86; In 1.19 -2.15 0.05; O 0.32 2.42 0.71; In 0.45 1.00 2.35; Zn 0.91 -0.39 -2.60; Zn 1.64 2.30 -0.79; O -2.43 -1.58 0.96; O -0.64 -3.07 -0.56; O 1.82 -1.87 -1.86; O 2.37 0.91 -1.96; O 3.07 -1.35 0.75", "formation_energy_eV": {"r²SCAN": 0.67, "HSE06": 0.45, "DD-PBE0": 0.17, "HISS": 0.19, "HSE06, relaxed": 0.4}, "notes": ["Here, in r²SCAN, the highest filled level lies over the conduction edge or within 0.3 eV of it, so in a larger cell the band may take its electrons.", "The film doesn't go back once this form is undone, but in r²SCAN stays 0.88 eV over where it began, which could hide a gain of its own."]}, {"hydrogen_is": "a hydroxyl", "hydrogen": [{"nearest_O_Å": 0.97, "next_O_Å": 1.94, "between_those_O_Å": 2.67, "nearest_O's_metals": "Zn at 2.10 Å (5 O), In at 2.16 Å (5 O), In at 2.22 Å (5 O)", "Bader_charge_e": 0.59}], "trapped_electrons": {"of_the_highest_filled_level": "Zn with 3 O has 18% (and gains 0.41 e), In with 5 O has 18% (and gains 0.62 e)", "closest_of_those_metals": "Zn–In at 2.58 Å, against 3.09 in the perfect film"}, "H's_wavenumbers_cm⁻¹": [3601, 853, 690], "film's_change": {"furthest_move": "O by 1.65 Å", "move_over_0.5_Å": "1 O", "bonds_broken": "1 In–O and 1 Zn–O", "bonds_made": "1 Zn–O"}, "formation_energy_eV": {"r²SCAN": 1.01, "HSE06": 0.8, "DD-PBE0": 0.51, "HISS": 0.56, "HSE06, relaxed": 0.76}, "notes": ["Here, in r²SCAN, the highest filled level lies over the conduction edge or within 0.3 eV of it, so in a larger cell the band may take its electrons."]}, {"hydrogen_is": "a hydroxyl", "hydrogen": [{"nearest_O_Å": 0.985, "next_O_Å": 1.99, "between_those_O_Å": 2.91, "nearest_O's_metals": "In at 2.31 Å (6 O), In at 2.34 Å (5 O), In at 2.39 Å (6 O)", "Bader_charge_e": 0.58}], "trapped_electrons": {"of_the_highest_filled_level": "In with 4 O has 17% (and gains 0.56 e), In with 5 O has 14% (and gains 0.39 e)", "closest_of_those_metals": "In–In at 2.98 Å, against 3.61 in the perfect film"}, "H's_wavenumbers_cm⁻¹": [3389, 996, 915], "film's_change": {"furthest_move": "O by 1.87 Å", "move_over_0.5_Å": "6 O and 2 In", "bonds_broken": "6 In–O and 2 Zn–O", "bonds_made": "4 In–O and 3 Zn–O"}, "atoms_within_3.5_Å_xyz": "H 0.00 0.00 0.00; O 0.85 0.48 0.11; O -1.75 -0.71 0.61; O 0.03 -1.19 -2.08; In 1.68 -1.12 1.61; In -0.12 1.87 1.79; In 1.60 0.43 -2.07; O 0.29 0.02 2.81; Zn -1.03 2.05 -1.70; O -1.13 2.64 0.11; In -2.03 -1.64 -1.24; O -2.45 0.57 -1.62; Zn -1.33 -1.35 2.34; In -2.92 1.07 0.39; O 0.17 -2.62 1.94", "formation_energy_eV": {"r²SCAN": 1.07, "HSE06": 0.94, "DD-PBE0": 0.66, "HISS": 0.78, "HSE06, relaxed": 0.89}, "notes": ["Here, in r²SCAN and HSE06, the highest filled level lies over the conduction edge or within 0.3 eV of it, so in a larger cell the band may take its electrons.", "The film doesn't go back once this form is undone, but in r²SCAN stays 1.03 eV over where it began, which could hide a gain of its own."]}], "that_level_with_the_lower_of_H⁻_and_a_hydroxyl_beside_two_trapped_electrons_eV": {"r²SCAN": 1.1, "HSE06": 0.88, "DD-PBE0": 0.59, "HISS": 0.61, "HSE06, relaxed": 0.84}, "methods_agree_on_that_one's_sign": true, "note_on_it": "In r²SCAN it rests on a shallow trap, whose electrons the band may take in a larger cell.", "notes": ["The defect was undone at 76 minima of charge +1, and gains of up to 0.14 eV were added back at 4 of all 348."], "run_times": ["rough r²SCAN relaxations of a search, in our DFT code, 184 runs (168 to 169 atoms): 49 to 2,957 s each on 4 vCPUs (AMD EPYC, Intel Xeon).", "r²SCAN single points at the search's sites, with the search for lower states, in our DFT code, 4 runs (169 atoms): 80 to 119 s each on one H200.", "r²SCAN single points at the search's sites, with the search for lower states, in our DFT code (169 atoms): 10 s on one H100.", "r²SCAN relaxation and single point, in our DFT code, 11 runs (169 atoms): 11 to 18 s each on one H200.", "single points in HSE06, DD-PBE0, HISS, with the search for lower states, in our DFT code, 24 runs (168 to 169 atoms): 36 to 63 s each on one H200.", "HSE06 relaxation and single point, in our DFT code, 12 runs (168 to 169 atoms): 19 to 29 s each on one H200.", "r²SCAN relaxation and single point, in our DFT code, 8 runs (168 to 169 atoms): 157 to 590 s each on 8 vCPUs (AMD EPYC, Intel Xeon).", "single points in r²SCAN, HSE06, DD-PBE0, HISS, with the search for lower states, in our DFT code (168 atoms): 130 s on one H200.", "single points in HSE06, with the search for lower states, in our DFT code (168 atoms): 42 s on one H100.", "the whole cell's rough r²SCAN force constants, by finite differences, in our DFT code, 21 runs (169 atoms): 116 to 145 s each on one H200.", "r²SCAN saddle search and single point, in our DFT code, 12 runs (169 atoms): 12 to 13 s each on one H200.", "HSE06 saddle search and single point, in our DFT code, 12 runs (169 atoms): 25 to 35 s each on one H200.", "the molecule H₂ in each method, in our DFT code (2 atoms): 141 s on 8 vCPUs (AMD EPYC).", "single points in HSE06, DD-PBE0, HISS, with the search for lower states, in our DFT code, 9 runs (169 atoms): 41 to 66 s each on one H100.", "HSE06 relaxation and single point, in our DFT code, 3 runs (169 atoms): 23 to 26 s each on one H100.", "the whole cell's rough r²SCAN force constants, by finite differences, in our DFT code, 8 runs (169 atoms): 144 to 198 s each on one H100.", "r²SCAN saddle search and single point, in our DFT code, 6 runs (169 atoms): 239 to 412 s each on 8 vCPUs (AMD EPYC, Intel Xeon).", "HSE06 saddle search and single point, in our DFT code, 5 runs (169 atoms): 32 to 73 s each on one H100.", "r²SCAN force constants by finite differences, in our DFT code, 11 runs (169 atoms): 10 to 16 s each on one H200.", "r²SCAN force constants by finite differences, in our DFT code, 5 runs (169 atoms): 319 to 1,333 s each on 8 vCPUs (AMD EPYC, AMD EPYC 9755, Intel Xeon).", "single points in HSE06, DD-PBE0, HISS, with the search for lower states, in our DFT code, 2 runs (169 atoms): 1,652 to 1,684 s each on 16 vCPUs (AMD EPYC 9755).", "HSE06 relaxation and single point, in our DFT code, 2 runs (169 atoms): 917 to 1,082 s each on 16 vCPUs (AMD EPYC 9755)."]}